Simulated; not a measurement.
{"series": "N between two crystals of NiSi(010)", "what_changes": "its amount", "about": "These values are gathered from the members' own records, and the series may have further members that aren't given here. A pair of members is compared in the methods that have both. The methods disagree on it if two put it in opposite orders, each by more than any stated margin, and it's otherwise too close to tell if one is within that margin. Signs are counted likewise. A percentage is null where the mean size is within the margin. Agreement between methods doesn't show that they're right.", "quantities": [{"quantity": "the specific resistance at 300 K, in fΩ m²", "methods_and_checks": ["Landauer transmission at zero bias between perfect leads, by plane-wave DFT, with every method on one structure. The value is 1/G − (1/G₁ + 1/G₂)/2, where G₁ and G₂ are the ballistic conductances of the two leads alone. A join with foreign atoms is in the lowest form that was found with the conductors' faces free to rearrange, and not as a process would leave it. Leads of one conductor are aligned or twinned, so their clean join has no ordinary grain boundary and little or no resistance, whereas two conductors' has its own. Its values can differ twofold between nearly tied forms, or between repeats. This method missed its lab check. On sharp joins of 27 pairs of elemental metals, the main method differed from the resistances measured in cold, mostly sputtered multilayers by a factor of 1.8 on average, with 16 too high, and several off by over threefold. A magnet counted by a quarter of the sum of its two spins' resistances. Without the 4 pairs that mix most in those samples the mean factor was 1.6. Where two pairs' measurements differ by over 75%, it ordered them rightly 83% of the time. Through a layer of h-BN it was many orders of magnitude under the one measurement, whose transferred sheet may not have been in clean contact. We found no usable measurement for a conducting liner, a residue or a compound's join."], "members": [{"member": "about 3 N atoms per nm²", "note": "It has 3.5 per nm². From the bottom up, the repeat's layers of atoms around the N are 4 Ni + 4 Si / 4 Ni + 4 Si / 1 N / 4 Ni + 4 Si + 1 N / 4 Ni + 4 Si / 4 Ni + 4 Si, with 1.7, 1.1, 0.7, 1.7 and 1.7 Å between their mean heights. The plane there that the fewest bonds between the leads' atoms cross has 69% as many as in the lower crystal, counting a bond as fading from 2.33 to 2.6 Å. Other forms, in r²SCAN: 1.52 (0.00 J/m² higher) and 1.42 (0.02 J/m² higher).", "r²SCAN": 1.31, "PBEsol": 1.28, "LAK": 1.33}, {"member": "about 7.5 N atoms per nm²", "note": "It has 7.0 per nm². From the bottom up, the repeat's layers of atoms around the N are 4 Ni + 4 Si / 4 Ni + 4 Si / 4 N + 4 Ni + 4 Si (over 0.8 Å) / 4 Ni + 4 Si / 4 Ni + 4 Si, with 1.6, 2.1, 2.0 and 1.6 Å between their mean heights. The plane there that the fewest bonds between the leads' atoms cross has 9% as many as in the lower crystal, counting a bond as fading from 2.33 to 2.6 Å. Other forms, in r²SCAN: 2.35 (0.02 J/m² higher) and 2.35 (0.02 J/m² higher).", "r²SCAN": 2.37, "PBEsol": 2.24, "LAK": 2.46}, {"member": "about 12 N atoms per nm²", "note": "It has 12.3 per nm². From the bottom up, the repeat's layers of atoms around the N are 4 Ni + 4 Si / 4 Ni + 4 Si / 6 Ni + 4 Si + 1 N (over 1.0 Å) / 6 N + 6 Si + 2 Ni (over 1.0 Å) / 5 Ni + 3 Si / 4 Ni + 4 Si, with 1.7, 1.9, 2.6, 2.1 and 1.6 Å between their mean heights. The plane there that the fewest bonds between the leads' atoms cross has 20% as many as in the lower crystal, counting a bond as fading from 2.33 to 2.6 Å. Other forms, in r²SCAN: 3.61 (0.07 J/m² higher).", "r²SCAN": 5.13, "PBEsol": 4.69, "LAK": 5.45}], "agreement": {"margin": 0.02, "all methods": {"on_each_member's_sign": {"agree": 3, "disagree": 0}, "on_each_pair's_order": {"agree": 3, "disagree": 0}}, "PBEsol against r²SCAN": {"on_each_member's_sign": {"agree": 3, "disagree": 0}, "on_each_pair's_order": {"agree": 3, "disagree": 0}, "mean_difference": -0.2, "mean_absolute_difference_as_percent_of_the_mean_size": 6.8, "mean_absolute_difference_in_changes_between_members_as_percent_of_their_mean_size": 10.7}, "LAK against r²SCAN": {"on_each_member's_sign": {"agree": 3, "disagree": 0}, "on_each_pair's_order": {"agree": 3, "disagree": 0}, "mean_difference": 0.143, "mean_absolute_difference_as_percent_of_the_mean_size": 4.9, "mean_absolute_difference_in_changes_between_members_as_percent_of_their_mean_size": 7.9}}}, {"quantity": "the least work of separation that was found, with the foreign atoms free to take either face, in J/m²", "methods_and_checks": ["Plane-wave DFT, at 0 K, with the other methods as single points. A join with foreign atoms is in the lowest form that was found with the conductors' faces free to rearrange, and not as a process would leave it. Leads of one conductor are aligned or twinned, so their clean join has no ordinary grain boundary and little or no resistance, whereas two conductors' has its own. Its values can differ twofold between nearly tied forms, or between repeats. The work of separation is the least that was found for a cut at the join, with the foreign atoms free to take any place on either face, so a fast crack may need more. The leads' atoms only relax after each such move, though that can rebuild a face. None comes from or goes to the bulk on parting, so the faces keep any vacancies of the join. Works of adhesion missed our lab check, on 12 similar pairs, nearly all with Cu. Clean cells at 0 K differed from the measurements, most of which were made hot, by 99% of their size on average (10 too high)."], "members": [{"member": "about 3 N atoms per nm²", "note": "It has 3.5 per nm². From the bottom up, the repeat's layers of atoms around the N are 4 Ni + 4 Si / 4 Ni + 4 Si / 1 N / 4 Ni + 4 Si + 1 N / 4 Ni + 4 Si / 4 Ni + 4 Si, with 1.7, 1.1, 0.7, 1.7 and 1.7 Å between their mean heights. The plane there that the fewest bonds between the leads' atoms cross has 69% as many as in the lower crystal, counting a bond as fading from 2.33 to 2.6 Å. On parting, 1 Ni of the leads moved by over 1 Å (up to 1.1), and the work includes whatever that rebuilding gains.", "r²SCAN": 2.7, "PBEsol": 2.97, "RPBE": 2.08}, {"member": "about 7.5 N atoms per nm²", "note": "It has 7.0 per nm². From the bottom up, the repeat's layers of atoms around the N are 4 Ni + 4 Si / 4 Ni + 4 Si / 4 N + 4 Ni + 4 Si (over 0.8 Å) / 4 Ni + 4 Si / 4 Ni + 4 Si, with 1.6, 2.1, 2.0 and 1.6 Å between their mean heights. The plane there that the fewest bonds between the leads' atoms cross has 9% as many as in the lower crystal, counting a bond as fading from 2.33 to 2.6 Å.", "r²SCAN": 2.32, "PBEsol": 2.47, "RPBE": 1.73}, {"member": "about 12 N atoms per nm²", "note": "It has 12.3 per nm². From the bottom up, the repeat's layers of atoms around the N are 4 Ni + 4 Si / 4 Ni + 4 Si / 6 Ni + 4 Si + 1 N (over 1.0 Å) / 6 N + 6 Si + 2 Ni (over 1.0 Å) / 5 Ni + 3 Si / 4 Ni + 4 Si, with 1.7, 1.9, 2.6, 2.1 and 1.6 Å between their mean heights. The plane there that the fewest bonds between the leads' atoms cross has 20% as many as in the lower crystal, counting a bond as fading from 2.33 to 2.6 Å. On parting, 1 Ni of the leads moved by over 1 Å (up to 1.3), and the work includes whatever that rebuilding gains.", "r²SCAN": 1.94, "PBEsol": 2.12, "RPBE": 1.32}], "agreement": {"margin": 0.05, "all methods": {"on_each_member's_sign": {"agree": 3, "disagree": 0}, "on_each_pair's_order": {"agree": 3, "disagree": 0}}, "PBEsol against r²SCAN": {"on_each_member's_sign": {"agree": 3, "disagree": 0}, "on_each_pair's_order": {"agree": 3, "disagree": 0}, "mean_difference": 0.2, "mean_absolute_difference_as_percent_of_the_mean_size": 8.6, "mean_absolute_difference_in_changes_between_members_as_percent_of_their_mean_size": 15.8}, "RPBE against r²SCAN": {"on_each_member's_sign": {"agree": 3, "disagree": 0}, "on_each_pair's_order": {"agree": 3, "disagree": 0}, "mean_difference": -0.61, "mean_absolute_difference_as_percent_of_the_mean_size": 26.3, "mean_absolute_difference_in_changes_between_members_as_percent_of_their_mean_size": 3.9}}}]}